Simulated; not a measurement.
{"formula": "MgIrSn", "space_group": "Pnma", "property": "Mössbauer parameters", "of": {"nucleus": "119Sn"}, "method": {"name": "r²SCAN", "program": "dft", "known_error": "In our tests its isomer shifts missed 27 measured ones by 0.12 mm/s on average, and its splittings were typically a quarter off, and too large for tin(II)."}, "notes": ["The parameters are for atoms at rest. Velocities are for the γ ray of 23.87 keV. The splitting has the sign of eQVzz, for the excited level's tabulated quadrupole moment Q of −132 mb (Stone, IAEA, INDC(NDS)-0833, 2021).", "The isomer shift is against CaSnO₃ or SnO₂, from the density at the nucleus by a straight line that is fitted to the measured shifts of 27 sites. How well it ranks similar crystals hasn't been tested.", "Spin–orbit coupling is left out, which can move the gradients at and beside Ir and Sn. In our tests it moved some heavy elements' by next to nothing, and Bi's in Bi₂Se₃ by over half."], "values": {"sites": {"Sn": {"isomer_shift_mm_per_s": 1.55, "quadrupole_splitting_mm_per_s": -1.99, "Vzz_1e21_V_per_m2": 22.7, "asymmetry": 0.6, "Vzz_axis": "at 89° to its shortest bond (to Ir)"}}}, "structure": {"cell": {"a": 8.741, "b": 4.476, "c": 6.335}, "sites": [["Mg", "4c", 0.1248, 0.25, 0.2286], ["Ir", "4c", 0.3827, 0.25, 0.9816], ["Sn", "4c", 0.1554, 0.25, 0.7119]], "relaxed_in": "r²SCAN", "starting_structure": "a calculated one from the Alexandria database"}, "ground_state": {"method": "r²SCAN", "program": "dft", "energy_above_hull_meV_per_atom": 0, "magnetic_order": "none"}, "notes_on_the_results": {"notes": ["By Löwdin's projections, Sn's valence shell holds 1.54 s and 3.17 p electrons, of which the p orbital along the axis of Vzz holds 0.96 electrons, and the two across it 1.11 each on average. These counts move charge from anions to cations, so they compare only between sites with like neighbours, and to about 0.03 electron. In our tests an imbalance of under 0.2 electron followed the gradient poorly. In a few test crystals an s electron was worth about +3.6 mm/s of shift, and a p electron −0.4."]}, "run_times": {"this_property": ["r²SCAN single point with electric field gradients (12 atoms, 700 k-points): 14 s on 16 vCPUs (AMD EPYC).", "r²SCAN single point with electric field gradients (12 atoms, 336 k-points): 30 s on 4 vCPUs (AMD EPYC).", "r²SCAN single point (12 atoms, 336 k-points): 35 s on 4 vCPUs (AMD EPYC).", "Together these used 8.1 vCPU-minutes."]}}